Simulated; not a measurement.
{"formula": "MgIrPdSn", "space_group": "F-43m", "property": "orbital make-up of the electronic states", "method": {"name": "r²SCAN, with Löwdin's projections of the states", "program": "our DFT code", "known_error": "In our tests on 61 crystals, our DFT code and VASP agreed within 0.05 eV on a centre and 1 point on a share nine times in ten, but another choice of orbitals often changes a share by 10 to 60% of itself, and typically moves a centre by 0.1 eV, or by 0.3 for an early metal's d and 0.7 for a metal's p."}, "notes": ["Our DFT code projects the states on free atoms' orbitals, made orthogonal by Löwdin's method, and our own script averages over energy, so counts and shares are approximate.", "A shell's centre is the mean energy of the middle 80% of its filled states, over all its element's atoms, and its marks are the means around their 10% and 90% points. Its count includes its share of the bonds, so a formally empty shell has one too.", "Energies are from the Fermi level, and states are counted down to −12 eV, or −17 for Sn 5s and Sn 5p. A shell may have gaps between its marks, so its centre is a mean and needn't be a level. Weight in a distant band can pull a mark far out, and the centre too.", "Densities of states are of both spins, and are converged to about 5%, except beside narrow peaks and in dips. Those at the Fermi level are averaged over about 0.1 eV, so beside a steep edge they take in its tail.", "The rest of the states lies in shells that aren't named, such as most elements' outer s, or in no orbital, as between the atoms. Most metals' empty p shells aren't projected on, so their neighbours' counts and shares take in part of that weight.", "These states are calculated without spin–orbit coupling, which would split Ir 5d and Sn 5p."], "values": {"filled_shells": {"Ir 5d": {"electrons_per_atom": 8.5, "centre_eV": -2.74, "lower_mark_eV": -4.9, "upper_mark_eV": -1.2}, "Pd 4d": {"electrons_per_atom": 9.5, "centre_eV": -3.63, "lower_mark_eV": -5.2, "upper_mark_eV": -1.9}, "Sn 5s": {"electrons_per_atom": 1.4, "centre_eV": -8.86, "lower_mark_eV": -10.2, "upper_mark_eV": -3.9}, "Sn 5p": {"electrons_per_atom": 3.0, "centre_eV": -4.49, "lower_mark_eV": -6.6, "upper_mark_eV": -1.3}}, "states_at_the_fermi_level_per_eV_per_atom": 0.46, "mean_states_per_eV_per_atom_in_ranges_from_the_fermi_level": {"−1.5 to 0 eV": 0.37, "−0.3 to 0 eV": 0.45, "0 to 0.3 eV": 0.47, "0 to 1.5 eV": 0.36}, "shares_at_the_fermi_level_percent": {"Ir 5d": 40, "Sn 5p": 23, "Pd 4d": 17, "Sn 5s": 3, "the rest": 17}, "states_at_the_fermi_level_per_eV_per_atom_of_its_element": {"Ir 5d": 0.74, "Pd 4d": 0.31, "Sn 5s": 0.061, "Sn 5p": 0.43}}, "structure": {"cell": {"a": 6.378}, "sites": [["Mg", "4a", 0, 0, 0], ["Ir", "4c", 0.25, 0.25, 0.25], ["Pd", "4d", 0.75, 0.75, 0.75], ["Sn", "4b", 0.5, 0.5, 0.5]], "relaxed_in": "r²SCAN", "starting_structure": "a calculated one from the Alexandria database"}, "ground_state": {"method": "r²SCAN", "program": "our DFT code", "energy_above_hull_meV_per_atom": 41, "magnetic_order": "none"}, "notes_on_the_results": {"notes": ["Within 1.5 eV of the Fermi level the density of states, per eV and atom and averaged over about 0.1 eV, is highest (0.48) at +0.10 eV. Within 1.5 eV of the Fermi level it is lowest (0.23) at −0.85 eV."]}, "run_times": {"this_property": ["Our DFT code, r²SCAN single point with density of states (4 atoms, 10×10×10 k-mesh, 18×18×18 k-mesh for the density of states): 18 s on 4 vCPUs (AMD EPYC)."]}}